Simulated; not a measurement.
{"formula": "Ag6NiCl12", "space_group": "R-3", "property": "band gap", "method": {"name": "HSE06, without phonons or spin–orbit coupling", "program": "dft", "known_error": "In our tests HSE06 left no gap in two magnets that are measured to have one of about 1 eV or more."}, "notes": ["The calculation keeps the crystal's symmetry, so it could miss a gap that needs orbitals or charges to order, or atoms to pair.", "The remaining notes are on the crystal's structure and ground state.", "r²SCAN+U+rVV10 can choose the wrong magnetic order, or give one to a crystal that really has none."], "caution": "The crystal's structure or ground state is in some doubt; see the notes after the results.", "values": {"band_gap_eV": 0.0, "sizes_of_the_largest_moments_within_atomic_spheres_μB": {"Ni": 1.68}}, "structure": {"cell": {"a": 11.068, "c": 11.949}, "sites": [["Ag", "18f", 0.0325, 0.2683, 0.664], ["Ni", "3a", 0, 0, 0], ["Cl", "18f", 0.0126, 0.1903, 0.3731], ["Cl", "18f", 0.0011, 0.1781, 0.8849]], "relaxed_in": "r²SCAN+U+rVV10 (U = 2.4 eV on Ni)", "starting_structure": "a calculated one from the Alexandria database"}, "ground_state": {"method": "r²SCAN+U+rVV10", "program": "dft", "energy_above_hull_meV_per_atom": 44, "band_gap_eV": 0.0, "magnetic_order": "ferromagnetic", "kind_of_order_is_decided_in_this_method": false}, "notes_on_the_results": {"notes": ["Neither spin has a gap at the Fermi level in HSE06.", "The remaining notes are on the crystal's structure and ground state.", "The crystal's relaxation moved far from the starting structure.", "The crystal's strongest bonds, judged by their lengths, formed layers before its relaxation, and now form a three-dimensional network.", "The magnetic order is undecided, since the lowest states are too close to rank with confidence.", "The crystal comes out as a metal with its U, which suits insulators: a U favours moments, and an order of charges or orbitals that would open a gap can be missed."]}, "run_times": {"this_property": ["HSE06 single point with band energies, 2 runs (19 atoms, 54 k-points, bands at 8 k-points, spin-polarised): 3.0 to 3.4 min each on 32 vCPUs (Intel Xeon).", "PBEsol+U single point, 2 runs (19 atoms, 2×2×2 k-mesh, spin-polarised): 12 to 14 s each on 4 vCPUs (Intel Xeon).", "PBEsol+U search for the lowest filling of the orbitals (19 atoms, 2×2×2 k-mesh, spin-polarised, light settings): 22 s on 4 vCPUs (Intel Xeon).", "Together these used 3.4 vCPU-hours."]}}